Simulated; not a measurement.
{"formula": "Zn2NiSbO6", "space_group": "P2_1/m", "property": "Bader charges", "method": {"name": "r²SCAN+U (U = 2.4 eV on Ni), with Bader's analysis of the density", "program": "our DFT code", "known_error": "In our tests on over 100 crystals, our DFT code's and VASP's mean charges of an element differed by 0.01 e in the median, and by about 0.3 e at most, in perchlorates, where our DFT code's match a calculation with all the electrons."}, "notes": ["Sites are numbered by element in the order of the structure's list, and are given only where an element's atoms differ by 0.05 e or more.", "A Bader charge is not an oxidation state: in a salt it's usually smaller, and in an alloy it also counts how the atoms share the space.", "Our own script averages the atoms' charges, and gives any maximum of the density on a bond between two like atoms of a non-metal or metalloid to those atoms.", "The values leave out spin–orbit coupling.", "The remaining notes are on the crystal's structure and ground state.", "In our tests on oxides, the gap in r²SCAN with a U missed measured ones by 0.5 eV on average, and was about as often too wide as too narrow.", "r²SCAN+U can choose the wrong magnetic order, or give one to a crystal that really has none."], "caution": "The crystal's structure or ground state is in some doubt; see the notes after the results.", "values": {"mean_charges_e": {"Zn": 1.37, "Ni": 1.49, "Sb": 3.04, "O": -1.21}, "charges_of_unlike_sites_e": {"O1": -1.3, "O2": -1.09, "O3": -1.25, "O4": -1.19}, "mean_basin_volumes_Å3": {"Zn": 9.1, "Ni": 7.8, "Sb": 8.8, "O": 11.1}}, "structure": {"cell": {"a": 5.186, "b": 7.522, "c": 5.219, "beta": 93.46}, "sites": [["Zn", "2e", 0.0174, 0.25, 0.5341], ["Zn", "2e", 0.5568, 0.25, 0.0203], ["Ni", "2a", 0, 0, 0], ["Sb", "2d", 0.5, 0, 0.5], ["O", "2e", 0.4152, 0.25, 0.6268], ["O", "2e", 0.9199, 0.25, 0.8941], ["O", "4f", 0.1895, 0.5698, 0.6642], ["O", "4f", 0.3204, 0.0624, 0.1674]], "relaxed_in": "r²SCAN+U (U = 2.4 eV on Ni)", "starting_structure": "a calculated one from the Alexandria database"}, "ground_state": {"method": "r²SCAN+U", "program": "our DFT code", "energy_above_hull_meV_per_atom": 134, "magnetic_order": "antiferromagnetic", "kind_of_order_is_decided_in_this_method": false}, "notes_on_the_results": {"notes": ["The remaining notes are on the crystal's structure and ground state.", "The magnetic order is undecided, since the lowest states are too close to rank with confidence.", "The ground state's band edges weren't searched for again with spin–orbit coupling, so its gap with that may be too wide."]}, "run_times": {"this_property": ["Our DFT code, r²SCAN+U single point with Bader charges (40 atoms, 240 k-points, spin-polarised): 2.4 min on 16 vCPUs (AMD EPYC)."]}}